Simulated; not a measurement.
{"material": "amorphous Sr₀.₈Hf₀.₂O₁.₂ on InGaP₂", "family": "amorphous insulators on silicon, germanium and other cubic channels", "design": {"channel": "InGaP2", "host": "Sr", "guest": "Hf", "share": 0.2, "nitrogen": 0}, "what": "one cell of amorphous Sr₀.₈Hf₀.₂O₁.₂", "formula": "Hf9Sr36O54", "method": "Quenched from the melt with the learned potential PET-MAD, which also gave the vibrations, and relaxed with its cell in r²SCAN (our DFT code). The gap with vibrations is from one snapshot, so its difference from the gap at rest is noisy. A gap is at Γ. It passes over one filled level for every 20 anions, and up to as many empty ones that are spread over fewer than ten atoms. Our DFT code is version 0.2.0, and VASP is version 6.6.1, in our patched build r10. PET-MAD gives forces in two ways, as the gradient of its energy and by a quicker direct prediction, which needn't agree with it. This cell was quenched with the gradient, and the glasses in the method's own check against measurements with the direct forces. The optical permittivity is from r²SCAN in VASP.", "check_against_measurements": {"summary": "This method failed its check, against internal photoemission from one group on 12 channels and photoemission from seven groups on silicon. Between channels, a change in the insulator's conduction edge over the channel's valence edge was 0.68 eV off (root mean square), where 0.5 was allowed and predicting no change gives 0.70. A change of insulator was 0.69 eV off for electrons, against 0.64, and 0.87 for holes, against 0.92. Without silica, both were about twice as far off as predicting no change. Against internal photoemission, the conduction edges of insulators other than silica lay 0.5 eV too low on silicon, on average, and 0.5 eV too high on germanium. Barriers for holes were 0.7 eV too high on average, and Al₂O₃'s and HfO₂'s on silicon 0.9 to 2.3 eV too high. Nine of the alloy channels weren't compared, SiGe among them. The channel's gap, which the barrier for electrons subtracts, is unchecked, as are the density, the permittivity and the bonds.", "properties": {}}, "caveats": ["By our own rule, a cell is partly crystallised if its cations' strongest Bragg peak is over half a perfect crystal's. Glassy ones have 0.15 to 0.4 of it, and some lie between.", "The hybrid's gaps of these glasses can miss those of real films by about 2 eV either way. Silica's is 9.9 eV against a measured 8.9 (Afanas'ev and Stesmans, 2000)."], "quench_ps": 13.8, "partly_crystallised": false, "density_g_cm3": 5.212, "optical_permittivity_zz": 3.344, "gap_ev": {"r2scan": 2.878, "hse06": 3.821, "dielectric_dependent_pbe0": 4.966, "dielectric_dependent_pbe0_with_vibrations": 4.748}, "cations": {"Hf": {"anions_around": 5.333, "median_bond_angstrom": 2.054}, "Sr": {"anions_around": 5.5, "median_bond_angstrom": 2.515}}, "largest_force_left_ev_angstrom": 0.025, "structure_from_learned_potential": {"lattice_angstrom": [[12.171, 0.0, 0.0], [0.0, 12.171, 0.0], [0.0, 0.0, 12.171]], "sites_fractional": [["O", 0.4338, 0.626, 0.5508], ["Hf", 0.5045, 0.245, 0.7515], ["Sr", 0.7323, 0.0965, 0.218], ["O", 0.1023, 0.1486, 0.8486], ["O", 0.0925, 0.3563, 0.7375], ["Sr", 0.0488, 0.2263, 0.2287], ["O", 0.5449, 0.8292, 0.4854], ["Hf", 0.2641, 0.3928, 0.2764], ["Sr", 0.9949, 0.9011, 0.7368], ["O", 0.5891, 0.2857, 0.8844], ["Sr", 0.7339, 0.7631, 0.7868], ["O", 0.6554, 0.3248, 0.4464], ["Sr", 0.465, 0.5909, 0.2319], ["O", 0.2751, 0.3886, 0.4626], ["O", 0.353, 0.2684, 0.8455], ["Sr", 0.3011, 0.1545, 0.4637], ["O", 0.8563, 0.9199, 0.8751], ["O", 0.9689, 0.2721, 0.0481], ["Sr", 0.0788, 0.6204, 0.3019], ["O", 0.1262, 0.0343, 0.1256], ["Sr", 0.4471, 0.3597, 0.0158], ["Sr", 0.9584, 0.7439, 0.0106], ["O", 0.3397, 0.9877, 0.0126], ["O", 0.6174, 0.9524, 0.1032], ["Sr", 0.6183, 0.3615, 0.258], ["O", 0.6011, 0.2257, 0.1249], ["O", 0.4875, 0.0795, 0.7828], ["O", 0.7805, 0.1212, 0.5327], ["Sr", 0.9645, 0.5035, 0.802], ["Sr", 0.9814, 0.0714, 0.9835], ["Hf", 0.932, 0.0963, 0.4932], ["Sr", 0.7624, 0.0766, 0.753], ["O", 0.28, 0.759, 0.9776], ["O", 0.1401, 0.8049, 0.1701], ["O", 0.9524, 0.937, 0.4747], ["O", 0.09, 0.4163, 0.2812], ["O", 0.6205, 0.0749, 0.3857], ["Sr", 0.5482, 0.0992, 0.9827], ["O", 0.9674, 0.7052, 0.753], ["O", 0.7524, 0.7246, 0.4582], ["O", 0.9322, 0.6542, 0.1754], ["Sr", 0.7874, 0.612, 0.2967], ["Hf", 0.6223, 0.1847, 0.5128], ["O", 0.7527, 0.4591, 0.1566], ["Sr", 0.4971, 0.8984, 0.6837], ["Sr", 0.8472, 0.363, 0.476], ["Hf", 0.7586, 0.9244, 0.0157], ["O", 0.4669, 0.2112, 0.5639], ["Sr", 0.4702, 0.6053, 0.763], ["Sr", 0.2891, 0.076, 0.8245], ["O", 0.9296, 0.5346, 0.413], ["Sr", 0.1433, 0.324, 0.9444], ["O", 0.2362, 0.5683, 0.6903], ["O", 0.8687, 0.4611, 0.6334], ["Sr", 0.0899, 0.4288, 0.4957], ["Sr", 0.2765, 0.8035, 0.3155], ["O", 0.6574, 0.2313, 0.6742], ["O", 0.955, 0.0842, 0.6711], ["O", 0.4316, 0.3947, 0.2782], ["O", 0.8698, 0.9467, 0.1278], ["Sr", 0.4731, 0.8071, 0.0148], ["Sr", 0.5142, 0.9231, 0.3072], ["O", 0.2191, 0.1571, 0.6457], ["Sr", 0.2851, 0.3732, 0.6801], ["O", 0.6487, 0.6214, 0.6543], ["Hf", 0.074, 0.1998, 0.6943], ["O", 0.019, 0.2399, 0.5227], ["Sr", 0.6975, 0.4302, 0.7228], ["Hf", 0.2025, 0.8923, 0.0412], ["Sr", 0.6819, 0.5761, 0.0138], ["Hf", 0.2814, 0.6773, 0.5809], ["Sr", 0.7596, 0.2972, 0.9979], ["Sr", 0.894, 0.6466, 0.5685], ["O", 0.4839, 0.4089, 0.6986], ["O", 0.3341, 0.9939, 0.3358], ["O", 0.0818, 0.5524, 0.9638], ["Sr", 0.2539, 0.5841, 0.0637], ["Sr", 0.9537, 0.4676, 0.1119], ["O", 0.4784, 0.5544, 0.025], ["O", 0.2631, 0.371, 0.1015], ["Sr", 0.0066, 0.9324, 0.265], ["O", 0.0981, 0.89, 0.9174], ["O", 0.7503, 0.0906, 0.9658], ["O", 0.1738, 0.6987, 0.4633], ["O", 0.2693, 0.5666, 0.257], ["Hf", 0.6002, 0.6764, 0.5055], ["Sr", 0.7349, 0.9177, 0.487], ["O", 0.7468, 0.7601, 0.9959], ["O", 0.2934, 0.8013, 0.6808], ["O", 0.2307, 0.2287, 0.2963], ["Sr", 0.3088, 0.1039, 0.1783], ["O", 0.7914, 0.4716, 0.8944], ["O", 0.5961, 0.567, 0.3821], ["Sr", 0.4698, 0.427, 0.4853], ["Sr", 0.1676, 0.7059, 0.8241], ["O", 0.9149, 0.1194, 0.3274], ["O", 0.6968, 0.9159, 0.6717], ["O", 0.4336, 0.7765, 0.2087], ["O", 0.5405, 0.773, 0.8293]]}, "structure_after_r2scan": {"lattice_angstrom": [[12.946, -0.098, -0.041], [-0.098, 12.3, -0.213], [-0.041, -0.213, 11.258]], "sites_fractional": [["O", 0.4434, 0.6079, 0.5143], ["Hf", 0.5064, 0.2502, 0.7668], ["Sr", 0.7529, 0.0932, 0.2254], ["O", 0.1166, 0.1665, 0.8741], ["O", 0.0957, 0.3617, 0.7427], ["Sr", 0.0626, 0.2121, 0.2577], ["O", 0.5596, 0.8179, 0.4662], ["Hf", 0.2662, 0.4071, 0.2846], ["Sr", 0.9759, 0.8908, 0.7234], ["O", 0.5786, 0.2941, 0.9166], ["Sr", 0.7124, 0.7701, 0.7626], ["O", 0.6626, 0.3253, 0.456], ["Sr", 0.4535, 0.6102, 0.2444], ["O", 0.2803, 0.4194, 0.4816], ["O", 0.362, 0.2753, 0.8609], ["Sr", 0.3165, 0.1617, 0.4715], ["O", 0.8415, 0.9132, 0.8569], ["O", 0.967, 0.2675, 0.0785], ["Sr", 0.0747, 0.6174, 0.3057], ["O", 0.1267, 0.0226, 0.1369], ["Sr", 0.4339, 0.3899, 0.0251], ["Sr", 0.9537, 0.7351, 0.9993], ["O", 0.3234, 0.9758, 0.008], ["O", 0.6214, 0.9401, 0.1015], ["Sr", 0.619, 0.3841, 0.2575], ["O", 0.6425, 0.2224, 0.1542], ["O", 0.4786, 0.0881, 0.7935], ["O", 0.7942, 0.1439, 0.5345], ["Sr", 0.9591, 0.4995, 0.8086], ["Sr", 0.9844, 0.0687, 0.9873], ["Hf", 0.9333, 0.092, 0.5052], ["Sr", 0.773, 0.0819, 0.7577], ["O", 0.2601, 0.7585, 0.9386], ["O", 0.1528, 0.7903, 0.1661], ["O", 0.942, 0.9298, 0.4991], ["O", 0.1052, 0.4136, 0.2872], ["O", 0.6342, 0.0601, 0.3954], ["Sr", 0.5666, 0.105, 0.0004], ["O", 0.9755, 0.694, 0.7541], ["O", 0.7545, 0.7143, 0.4882], ["O", 0.9374, 0.7178, 0.2167], ["Sr", 0.7854, 0.6313, 0.2843], ["Hf", 0.6325, 0.1817, 0.519], ["O", 0.7498, 0.4705, 0.1443], ["Sr", 0.5029, 0.9208, 0.6616], ["Sr", 0.8494, 0.3472, 0.4485], ["Hf", 0.7579, 0.9147, 0.0106], ["O", 0.4824, 0.2089, 0.5584], ["Sr", 0.4622, 0.6058, 0.7603], ["Sr", 0.2944, 0.0948, 0.8373], ["O", 0.9134, 0.5112, 0.3649], ["Sr", 0.1251, 0.3454, 0.978], ["O", 0.2817, 0.5722, 0.6932], ["O", 0.8834, 0.4509, 0.6154], ["Sr", 0.081, 0.4188, 0.512], ["Sr", 0.2781, 0.8275, 0.3403], ["O", 0.6553, 0.2251, 0.6951], ["O", 0.9636, 0.0916, 0.6958], ["O", 0.4283, 0.4065, 0.2659], ["O", 0.8689, 0.9429, 0.1224], ["Sr", 0.4502, 0.8071, 0.9971], ["Sr", 0.5158, 0.9283, 0.2957], ["O", 0.2213, 0.164, 0.6523], ["Sr", 0.288, 0.3797, 0.7035], ["O", 0.6323, 0.6041, 0.6603], ["Hf", 0.0841, 0.2019, 0.7073], ["O", 0.0318, 0.2231, 0.5165], ["Sr", 0.7051, 0.426, 0.6954], ["Hf", 0.1918, 0.8857, 0.0297], ["Sr", 0.6752, 0.5709, 0.9882], ["Hf", 0.2813, 0.609, 0.5161], ["Sr", 0.7575, 0.2984, 0.0005], ["Sr", 0.9163, 0.6319, 0.5514], ["O", 0.4827, 0.4041, 0.7056], ["O", 0.349, 0.0084, 0.345], ["O", 0.0532, 0.5438, 0.0056], ["Sr", 0.2281, 0.6166, 0.0712], ["Sr", 0.939, 0.4542, 0.1495], ["O", 0.4813, 0.5806, 0.0126], ["O", 0.2623, 0.4227, 0.1026], ["Sr", 0.9952, 0.9027, 0.2658], ["O", 0.0813, 0.8933, 0.9093], ["O", 0.7505, 0.085, 0.9733], ["O", 0.1158, 0.609, 0.5159], ["O", 0.2705, 0.5905, 0.3196], ["Hf", 0.6005, 0.6671, 0.5007], ["Sr", 0.7379, 0.9075, 0.4752], ["O", 0.7538, 0.7488, 0.9865], ["O", 0.2733, 0.7672, 0.5494], ["O", 0.2476, 0.2442, 0.2946], ["Sr", 0.2997, 0.0964, 0.1751], ["O", 0.7908, 0.4573, 0.8782], ["O", 0.6102, 0.5712, 0.3571], ["Sr", 0.4791, 0.414, 0.49], ["Sr", 0.1726, 0.7191, 0.7443], ["O", 0.9242, 0.1017, 0.3286], ["O", 0.6833, 0.9388, 0.6637], ["O", 0.409, 0.7872, 0.2041], ["O", 0.5297, 0.7888, 0.8033]]}, "run_times": ["r²SCAN and HSE06 on the channel's crystal in our DFT code (8 atoms): 85 s on 16 vCPUs (Intel Xeon).", "melt and quench of the insulator on the channel with PET-MAD, 10 runs (232 atoms): 530 to 2,420 s each on 16 vCPUs (AMD EPYC, Intel Xeon).", "r²SCAN relaxation of the stack in our DFT code, 10 runs (232 atoms): 257 to 887 s each on 16 vCPUs (AMD EPYC, Intel Xeon).", "melt, quench and vibrations of the glass with PET-MAD, on its energy's gradient, 6 runs (99 atoms): 3,194 to 3,495 s each on 4 vCPUs (AMD EPYC).", "r²SCAN relaxation of the glass in our DFT code, 6 runs (99 atoms): 120 to 532 s each on 16 vCPUs (AMD EPYC).", "levels of the glass in our DFT code, once with HSE06 and twice with dielectric-dependent PBE0, 6 runs (99 atoms): 328 to 472 s each on 16 vCPUs (AMD EPYC)."]}